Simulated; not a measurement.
{"formula": "Rb4Ac3NpTe8", "space_group": "R-3m", "property": "magnetic ground state among collinear orders", "method": {"name": "r²SCAN+rVV10", "program": "dft", "known_error": "On compounds of Ce, Yb and the actinides in our tests, it told rightly whether a magnet has a net moment or is an antiferromagnet in 29 of 41, and gave moments to 30 of 43 that have no magnetic order."}, "notes": ["The moments are spins alone, and a site's is that within a sphere whose radius is about 0.4 of its atom's shortest bond.", "The values with spin–orbit coupling rest on a further run, with no atom moved and the spins started along c. All the others leave it out. A small change in an actinide's spin doesn't show that the coupling matters little.", "A partly filled 5f shell has several states in r²SCAN, and a calculation can end in one that is up to 0.1 eV per atom above the lowest, with another gap and another ranking of the magnetic orders.", "The moments on neptunium are the spins alone, without the orbital moment, which opposes the spin and is usually as large or larger. The real moments on neptunium, and their order, may be quite different, or they may vanish.", "With moments on an open 5f shell, the gap in r²SCAN+rVV10 was typically one to two thirds of HSE06's in our tests, both without spin–orbit coupling, which may narrow them.", "With spin–orbit coupling a gap in r²SCAN+rVV10 is usually too narrow, so it needn't be nearer the real one than the gap without."], "caution": "Some of these results are doubtful; see the notes after them.", "values": {"magnetic_order": "ferromagnetic", "kind_of_order_is_decided_in_this_method": false, "net_moment_μB_per_formula_unit": 4.0, "magnetisation_T": 0.069, "site_moments_μB": {"Np": 3.87}, "with_spin_orbit": {"sizes_of_spin_moments_μB": {"Np": 3.75}, "net_spin_moment_μB_per_formula_unit": 3.88}, "without_it_on_the_same_k_points": {"sizes_of_spin_moments_μB": {"Np": 3.87}, "net_spin_moment_μB_per_formula_unit": 4.0}, "list_of_orders": [{"order": "spins opposed in 2/3 of the Np–Np pairs at 9.59 Å and 2/3 at 10.08 Å", "energy_meV_per_magnetic_atom": -15.3}, {"order": "spins opposed in 2/3 of the Np–Np pairs at 9.59 Å and 1/3 at 10.08 Å", "energy_meV_per_magnetic_atom": -15.3}, {"order": "spins opposed in none of the Np–Np pairs at 9.59 Å and all at 10.08 Å", "energy_meV_per_magnetic_atom": 0.0}, {"order": "parallel spins", "energy_meV_per_magnetic_atom": 0}]}, "structure": {"cell": {"a": 9.59, "c": 25.28}, "sites": [["Rb", "3a", 0, 0, 0], ["Rb", "9e", 0.5, 0, 0], ["Ac", "9d", 0.5, 0, 0.5], ["Np", "3b", 0, 0, 0.5], ["Te", "6c", 0, 0, 0.2397], ["Te", "18h", 0.1614, 0.8386, 0.5707]], "relaxed_in": "r²SCAN+rVV10", "starting_structure": "a calculated one from the Alexandria database"}, "ground_state": {"method": "r²SCAN+rVV10", "program": "dft", "energy_above_hull_meV_per_atom": 7}, "notes_on_the_results": {"notes": ["By their coarse meshes of k-points, the list's energies can be several meV off.", "The magnetic order is undecided, since the states that were compared may fill their orbitals differently. The values are for the one that ends lowest.", "This is the lowest state found from four collinear starts. The list's distances and energies, per Np, are from rougher runs with fewer k-points, on the structure relaxed from parallel spins. With the two compared states relaxed and with the full k-points, the best other state lies 200 meV per Np higher.", "The rougher runs and the final ones disagree by far more than their k-points explain, so they probably reached different fillings of the orbitals. So the differences from parallel spins in the list aren't couplings of the spins, and the order is in doubt.", "The spins lie far apart for so large a coupling. So the final difference probably comes from a distortion or a state that only one of the orders reached."]}}